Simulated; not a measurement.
{"formula": "SrRuO3", "space_group": "C2/m", "property": "magnetic ground state among collinear orders", "method": {"name": "r²SCAN", "program": "dft", "known_error": "On insulators without a U in our tests, it told rightly whether a magnet has a net moment or is an antiferromagnet in 124 of 135, missed measured ordered moments by 0.4 μB on average, and gave an order to 9 of 22 that really have none. Its competing phases and elements may have used any of our builds. Put on one zero, their energies agreed within 0.13 meV per atom in nine of ten, but about one magnetic run in fifty ended in another state."}, "caution": "Some of these results are doubtful; see the notes after them.", "values": {"magnetic_order": "none", "kind_of_order_is_decided_in_this_method": true, "net_moment_μB_per_formula_unit": 0.0}, "measured": ["Measured on SrRuO3 (orthorhombic): saturation moment per atom 0.28 μB (low temperature).", "Measured on SrRuO3 (Pnma): saturation moment per atom 0.32 μB."], "structure": {"cell": {"a": 12.265, "b": 3.174, "c": 6.7, "beta": 100.74}, "sites": [["Sr", "4i", 0.0993, 0, 0.3726], ["Ru", "4i", 0.2993, 0, 0.143], ["O", "4i", 0.1404, 0, 0.0014], ["O", "4i", 0.2496, 0, 0.6985], ["O", "4i", 0.433, 0, 0.334]], "relaxed_in": "r²SCAN", "starting_structure": "a calculated one from the Alexandria database"}, "ground_state": {"method": "r²SCAN", "program": "dft", "energy_above_hull_meV_per_atom": 131}, "notes_on_the_results": {"notes": ["The crystal lies 131 meV per atom above another structure of this formula, one from the Materials Project in space group Pnma.", "No lower state came from starting with parallel or opposed spins.", "At its size, the gap in r²SCAN is typically 20 to 40% too narrow, by our tests, and can be under half the real one."]}}